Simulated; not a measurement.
{"formula": "Cs2NaCrO4", "space_group": "P2_1", "property": "relaxed structure and formation energy", "method": {"name": "r²SCAN+U (U = 1 eV on Cr)", "program": "dft", "known_error": "On oxides and halides with a U in our tests, it missed measured formation enthalpies by 0.03 eV per atom and volumes by 1% on average. Its competing phases and elements may have used any of our builds. Put on one zero, their energies agreed within 0.13 meV per atom in nine of ten, but about one magnetic run in fifty ended in another state."}, "notes": ["A learned potential took the relaxation's first steps, and DFT finished it. No distortion of lower symmetry was looked for, except any that an order of spins or orbitals brings, so the crystal may be unstable against one.", "The hull is built from a list of measured and predicted phases of these elements, in the same method. Most of those were relaxed by a learned potential and then loosely by DFT, which in a few left the potential's cell as it was.", "The energies of the metals with a U, and of O₂, F₂ and Cl₂, each have a shift that is fitted to measured formation enthalpies.", "A label such as Cs1 counts that element's sites, in the structure's order.", "The formation energy is relative to bcc Cs, bcc Na, Cr's fitted energy and O₂'s fitted energy.", "r²SCAN+U can choose the wrong magnetic order, or give one to a crystal that really has none.", "With a U, an order of the d orbitals can distort a crystal far more than it really does."], "caution": "Some of these results are doubtful; see the notes after them.", "values": {"formation_energy_eV_per_atom": -2.007, "energy_above_hull_meV_per_atom": 0, "band_gap_eV": 0.65, "gap_is_direct": false, "least_direct_gap_eV": 0.75, "density_g_per_cm3": 4.38, "volume_Å3_per_atom": 19.18, "magnetic_order": "ferromagnetic", "kind_of_order_is_decided_in_this_method": false, "net_moment_μB_per_formula_unit": 1.0, "dimensions_of_bonding": 3, "is_polar": true, "nearest_neighbours_Å": {"Cr–O": 1.69, "Na–O": 2.32, "Cs–O": 3.04}, "neighbours": {"Cs1": "10 O at 3.08 to 3.53 Å, 4 Na at 3.43 to 3.62 Å and 1 Cr at 3.54 Å", "Cs2": "7 O at 3.04 to 3.21 Å [2 more O at 3.87 to 3.94 Å]", "Na": "5 O at 2.32 to 2.44 Å [NaO₅ square pyramid]", "Cr": "4 O (1 at 1.69 and 3 at 1.71 Å) [CrO₄ tetrahedron]", "O1": "1 Cr at 1.71 Å, 1 Na at 2.32 Å and 4 Cs at 3.08 to 3.16 Å", "O2": "1 Cr at 1.69 Å and 5 Cs at 3.04 to 3.21 Å", "O3 and O4": "1 Cr at 1.71 Å, 2 Na at 2.33 to 2.44 Å and 4 Cs at 3.13 to 3.53 Å"}, "shortest_distances_of_other_pairs_Å": {"Na–Cr": 3.03, "Na–Na": 3.47, "Cs–Cs": 3.82}, "lowest_mixture_of_other_formulas": [{"formula": "Cs3CrO4", "space_group": "Pnma", "share_of_atoms": 0.5, "formation_energy_eV_per_atom": -1.981, "structure_is_by_analogy": true}, {"formula": "Na4CrO4", "space_group": "P-1", "share_of_atoms": 0.281, "formation_energy_eV_per_atom": -1.9, "structure_is_from": "the Materials Project"}, {"formula": "Cs2CrO4", "space_group": "Pnma", "share_of_atoms": 0.219, "formation_energy_eV_per_atom": -2.105, "structure_is_from": "the Materials Project"}], "energy_above_that_mixture_meV_per_atom": -22}, "structure": {"cell": {"a": 6.042, "b": 6.143, "c": 8.282, "beta": 92.99}, "sites": [["Cs", "2a", 0.1505, 0, 0.1817], ["Cs", "2a", 0.3012, 0.5034, 0.5119], ["Na", "2a", 0.3728, 0.5015, 0.0267], ["Cr", "2a", 0.2054, 0.003, 0.7586], ["O", "2a", 0.0578, 0.4974, 0.1759], ["O", "2a", 0.1985, 0.012, 0.5539], ["O", "2a", 0.3418, 0.7797, 0.8361], ["O", "2a", 0.3481, 0.227, 0.8296]], "relaxed_in": "r²SCAN+U (U = 1 eV on Cr)", "before_relaxation": {"source": "a guess, made by putting other elements into another crystal's structure, and relaxing or resizing it with learned potentials", "space_group": "P2_1/m", "cell": {"a": 6.046, "b": 6.145, "c": 8.283, "beta": 93.22}, "sites": [["Cs", "2e", 0.1516, 0.25, 0.1816], ["Cs", "2e", 0.6986, 0.25, 0.4848], ["Na", "2e", 0.6244, 0.25, 0.9711], ["Cr", "2e", 0.2008, 0.25, 0.7595], ["O", "2e", 0.1971, 0.25, 0.5541], ["O", "2e", 0.9342, 0.25, 0.8184], ["O", "4f", 0.3386, 0.0267, 0.8372]]}}, "notes_on_the_results": {"notes": ["The crystal's relaxation began in space group P2_1/m with 16 atoms in the primitive cell, and didn't keep that symmetry.", "Through its 5 O, Na shares edges with 2 Na and 1 Cr, and corners with 3 Cr. Through its 4 O, Cr shares an edge with 1 Na, and corners with 3 Na. That count leaves out Cs.", "Another structure of this formula, one built by analogy with a form of Cs₂NaVO₄, in space group P2_1/m, is level with the crystal, and has nearly the same volume.", "The magnetic order is undecided, since the lowest states are too close to rank with confidence.", "Occupations of the d shells' natural orbitals, out of 1 for each spin, with U = 1 eV on Cr: Cr, majority 0.96, 0.44, 0.43, 0.42, 0.38 and minority 0.39, 0.38, 0.37, 0.34, 0.27.", "The electrons with a U may settle in several states, and this is the lowest that a search found in this cell. The orbitals with a U have less symmetry than the starting structure, and the atoms were free to follow.", "The band gap is indirect, from the zone-boundary point k = (0, 0, 0.5) to a point near k = (0.5, 0.33, 0). Both edges of the gap belong to the majority spin. The least direct gap within one spin lies at a point near k = (0.01, 0.31, 0.49). Here k is in the reciprocal axes of the conventional cell.", "In our tests on oxides of tetravalent or pentavalent Cr, so narrow a gap in r²SCAN with a U was typically a quarter of HSE06's. So it may be several times too narrow, though the only one that we could set against measurement was too wide."]}, "run_times": {"relaxation_and_ground_state": ["The learned potential PET-OMat, first guess at the structure, which DFT may not use (16 atoms): 11 s on 4 vCPUs (AMD EPYC).", "r²SCAN+U single point, 10 runs (16 atoms): from 20 s (40 k-points, light settings) to 45 s (48 k-points, spin-polarised, light settings) on 4 vCPUs (Intel Xeon), summing to 5.5 min.", "r²SCAN+U single point, 10 runs (spin-polarised): from 12 s (32 atoms, 20 k-points, light settings) to 40 s (16 atoms, 192 k-points) on 16 vCPUs, summing to 3.6 min.", "r²SCAN+U search for the lowest filling of the orbitals, 3 runs (16 atoms, 8 k-points, spin-polarised, light settings): 19 s to 5.5 min each on 4 vCPUs (Intel Xeon), summing to 8.6 min.", "r²SCAN+U relaxation, 6 runs (spin-polarised): from 13 s (16 atoms, 75 k-points, 2 steps) to 81 s (32 atoms, 70 k-points, 2 steps) on 16 vCPUs, summing to 4.7 min.", "r²SCAN+U single point with band energies, 2 runs (16 atoms, 140 k-points, spin-polarised): 33 s (bands at 146 k-points) and 46 s (bands at 61 k-points) on 16 vCPUs.", "Together these used 3.5 vCPU-hours."]}}